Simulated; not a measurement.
{"defect": "C in place of O", "place": "2.3 Å from the electrode's outer plane at interface 1", "stack": "amorphous SiO₂ between TaN(001) electrodes with 4.0 more O per nm²", "series": ["C in place of O, in a stack of amorphous SiO₂ between TaN(001) electrodes with 4.0 more O per nm², by its depth", "Impurities in place of O at interface 1, in a stack of amorphous SiO₂ between TaN(001) electrodes with 4.0 more O per nm², by the element", "C in place of O at the interface, for amorphous SiO₂ between electrodes, by the electrode"], "model": "The clean cell has 281 atoms and an area of 126 Å², with sides of 11.2 and 11.2 Å. It repeats the electrode and the oxide with no vacuum, so it's a shorted capacitor with two interfaces, whose outer planes of metal are 19.9 Å apart. The electrode is 5 atomic planes of stoichiometric rock-salt TaN(001). It has r²SCAN's lattice. The oxide has 5 O atoms beyond its formula for each interface. The learned potential PET-MAD melted the oxide and cooled it over 19 ps to its bulk's density, with springs that kept the electrode whole, the silica fully bonded and the layers from mixing. r²SCAN took the lowest of 3 such stacks, tried 28 local disturbances on it (none of the last round lowered it by over 0.06 eV), and relaxed its atoms and period. It is one model, and a real interface has many structures. A barrier comes from a straight line through the oxide's inner potentials, extended towards the metal, though in a glass they can bend. ", "method": "Plane-wave PAW DFT, with waves that fade out about a cutoff of 510 eV and end at 561, a shifted 2×2×1 k-mesh and 0.2 eV of Gaussian smearing, extrapolated to none. The meta-GGA r²SCAN relaxed all the atoms. The screened hybrid HSE06, the meta-GGA LAK and the GGA PBEsol are single points on its structures. Each functional's last run had a search for lower electronic states, and a free spin unless a note says otherwise. A hybrid gives the oxide the widest gap of these, and is the least suited to the metal. The learned potential PET-MAD relaxed 13 starts at this site. r²SCAN relaxed 1 of the resulting forms. Before r²SCAN's lowest form was chosen, another learned potential relaxed 64 distortions of the best so far, and r²SCAN relaxed 1 of the new forms that it gave. The lattice is the clean stack's. Every formation energy includes r²SCAN's step to a 4×4×1 mesh, which is −0.01 eV. The oxide's band edges are its bulk's in the same functional, lined up by the potential at its inner atoms. A glass's lie in the tails of its bands. The cell is neutral, so any charge on the defect comes from the electrodes, whose Fermi level sets it. Every value is for this cell's 8.0 × 10¹³ defects per cm², with no correction to a lone defect. Inside the oxide that density favours smaller charges, lowers a positive defect's levels and raises a negative one's. No value has vibrations or temperature.", "known_errors": "Against 10 measured barriers for electrons, in stacks with stoichiometric interfaces, HSE06 was 1.34 eV off on average (42% of their size), mostly too low. That failed our check, as it did no better between like cases than predicting no change. Against 8 measured barriers for electrons, in stacks with oxidised interfaces, HSE06 was 0.80 eV off on average (25% of their size), mostly too low. That failed our check, as it did no better between like cases than predicting no change. A defect's shift of the barrier had the measured sign in 9 of 9 cases in HSE06, as a median over sites, though 7 of those medians were under 0.1 eV. No formation energy or size of a shift was checked. Where this model's barriers differ from a real gate's, a defect inside the oxide can take another charge there, and its energy differs by about its charge times that. In r²SCAN, doubling the cell's area (at one k-point) lowered the formation energies of charged defects inside the oxide by 0.07 to 0.21 eV in HfO₂ (four cases, averaging 3.5% of their mean size) and by 0.4 to 0.5 eV in SiO₂ (three, 23%). It moved two in amorphous Al₂O₃ by −0.1 and +0.7 eV, the second of which had rebuilt the small cell's glass, and two at an interface by up to 0.06 eV. A harder search, from other random starts, agreed within 0.02 eV in 22 of 23 sampled cases, and lowered one O vacancy in a glass by 1.4 eV (23%). Both used only PET-MAD. Further starts from another learned potential lowered 5 of 50 cases by over 0.1 eV, by a median of 0.4 eV (19%) and up to 4.8, and the method says whether this case had those. No search annealed, so a lower form can still be missed, above all in a glass.", "notes": ["The defect's forces on r²SCAN's structure reach 0.8 eV/Å in PBEsol, so a relaxation of its own would lower that energy."], "conventions": "A formation energy exchanges atoms with graphite and O₂ molecules. A solid element has its r²SCAN structure and no spin. Edges and peaks count from the Fermi level, and the near atoms' places from the defect, with z rising through the oxide from interface 1 to 2. The barrier runs from the Fermi level to the oxide's conduction edge. The bands' shift fades towards a far electrode because the two are shorted. The barrier's shift follows that of the bands back to the nearer interface, and a positive one raises the electrode's effective work function. A peak is one in the density of Kohn–Sham states on the oxide's atoms near the defect, between −5 and +2.8 eV, and isn't a charge transition level. An orbital of both spins that lay wholly on those atoms would count as two states.", "the_site_in_the_clean_stack_in_r²SCAN": [{"atom": "O275", "bonds_angstrom": ["Si 1.62", "Ta 1.97"], "bader_charge": -1.48}], "formation_energy_eV": {"HSE06": 6.2, "LAK": 6.17, "r²SCAN": 6.11, "PBEsol": 6.22}, "electron_barrier_of_the_clean_interface_eV": {"HSE06": 3.34, "LAK": 2.73, "r²SCAN": 3.01, "PBEsol": 2.63}, "shift_of_that_barrier_eV": {"HSE06": 0.2, "LAK": 0.21, "r²SCAN": 0.2, "PBEsol": 0.19}, "agreement_of_the_functionals": {"formation_energy": "the same sign in all, with a spread of 0.11 eV, or 2% of its mean size", "shift_of_the_barrier": "the same sign in all, with a spread of 0.02 eV, or 10% of its mean size"}, "relaxed_structure": {"r²SCAN": {"bonds_angstrom": {"C282": {"Si195": 1.78, "Ta116": 1.82}}, "broken_bonds_angstrom": {"N82–Ta116": 2.84}, "largest_move_of_a_host_atom_angstrom": {"within 5 Å": 0.54, "beyond": 0.73}, "near_atoms_angstrom": {"C282": [0.0, 0.0, 0.0], "Si195": [0.68, 0.15, 1.64], "Ta116": [-0.13, -0.14, -1.81], "O180": [1.95, 1.22, 1.68], "O236": [1.38, -1.18, 2.25], "O151": [-0.32, 0.47, 2.89], "N112": [-2.23, -0.65, -2.12], "N122": [1.99, 0.35, -2.44], "N106": [-0.54, 2.0, -2.45], "N111": [0.35, -2.26, -2.34], "O159": [1.82, 2.71, -0.43], "O192": [2.81, -1.88, -0.32], "O256": [-1.16, 2.67, 1.93], "Si245": [2.86, 1.99, 0.61], "O240": [-1.58, -3.24, -0.23], "Si203": [-1.55, 1.46, 2.96], "O272": [-3.04, 2.05, 0.16]}}}, "other_minima_without_the_electronic_search": {"r²SCAN": [{"eV_higher": 0.61, "bonded_to": "three Ta and one N"}]}, "electrons": {"HSE06": {"oxide_edges_nearest_the_defect_in_the_clean_stack_eV": {"valence": -4.13, "conduction": 3.34}, "those_edges_as_the_layer_of_defects_shifts_them_eV": {"valence": -4.05, "conduction": 3.43}, "peaks_that_it_adds_in_that_gap": [{"eV": -3.44, "state": "filled", "states_on_the_near_atoms": 1.5, "mostly_on": ["C282", "Si195", "O180"]}, {"eV": -1.37, "state": "filled", "states_on_the_near_atoms": 2.1, "mostly_on": ["C282"]}], "bader_electrons_gained_by_the_electrode": -0.23, "bader_charges": {"C282": -1.7, "Si195": 3.22, "Ta116": 2.08}, "their_changes_from_the_clean_stack": {"Si195": -0.11, "Ta116": -0.24}, "spin_on_the_near_atoms_muB": 0.0, "shift_of_the_oxide's_bands_eV_by_distance_from_that_interface": {"4 Å": 0.09, "7 Å": 0.12, "10 Å": 0.07, "13 Å": 0.05, "16 Å": 0.02}}, "LAK": {"oxide_edges_nearest_the_defect_in_the_clean_stack_eV": {"valence": -3.49, "conduction": 2.72}, "those_edges_as_the_layer_of_defects_shifts_them_eV": {"valence": -3.4, "conduction": 2.82}, "peaks_that_it_adds_in_that_gap": [{"eV": -3.08, "state": "filled", "states_on_the_near_atoms": 1.9, "mostly_on": ["C282", "O236", "O151", "O180"]}, {"eV": -1.09, "state": "filled", "states_on_the_near_atoms": 2.2, "mostly_on": ["C282"]}], "bader_electrons_gained_by_the_electrode": -0.24, "bader_charges": {"C282": -1.76, "Si195": 3.28, "Ta116": 2.15}, "their_changes_from_the_clean_stack": {"Si195": -0.1, "Ta116": -0.23}, "spin_on_the_near_atoms_muB": 0.0, "shift_of_the_oxide's_bands_eV_by_distance_from_that_interface": {"4 Å": 0.1, "7 Å": 0.13, "10 Å": 0.08, "13 Å": 0.07, "16 Å": 0.03}}, "r²SCAN": {"oxide_edges_nearest_the_defect_in_the_clean_stack_eV": {"valence": -3.36, "conduction": 3.01}, "those_edges_as_the_layer_of_defects_shifts_them_eV": {"valence": -3.27, "conduction": 3.1}, "peaks_that_it_adds_in_that_gap": [{"eV": -2.97, "state": "filled", "states_on_the_near_atoms": 2.0, "mostly_on": ["C282", "O236", "O151", "O180"]}, {"eV": -1.01, "state": "filled", "states_on_the_near_atoms": 2.2, "mostly_on": ["C282"]}], "bader_electrons_gained_by_the_electrode": -0.22, "bader_charges": {"C282": -1.7, "Si195": 3.24, "Ta116": 2.06}, "their_changes_from_the_clean_stack": {"Si195": -0.11, "Ta116": -0.23}, "spin_on_the_near_atoms_muB": 0.0, "shift_of_the_oxide's_bands_eV_by_distance_from_that_interface": {"4 Å": 0.09, "7 Å": 0.12, "10 Å": 0.07, "13 Å": 0.06, "16 Å": 0.03}}, "PBEsol": {"oxide_edges_nearest_the_defect_in_the_clean_stack_eV": {"valence": -3.0, "conduction": 2.63}, "those_edges_as_the_layer_of_defects_shifts_them_eV": {"valence": -2.91, "conduction": 2.72}, "peaks_that_it_adds_in_that_gap": [{"eV": -2.7, "state": "filled", "states_on_the_near_atoms": 2.2, "mostly_on": ["C282", "O236", "O151", "O180"]}, {"eV": -0.89, "state": "filled", "states_on_the_near_atoms": 2.1, "mostly_on": ["C282"]}], "bader_electrons_gained_by_the_electrode": -0.19, "bader_charges": {"C282": -1.59, "Si195": 3.13, "Ta116": 1.93}, "their_changes_from_the_clean_stack": {"Si195": -0.13, "Ta116": -0.23}, "spin_on_the_near_atoms_muB": 0.0, "shift_of_the_oxide's_bands_eV_by_distance_from_that_interface": {"4 Å": 0.09, "7 Å": 0.11, "10 Å": 0.06, "13 Å": 0.05, "16 Å": 0.02}}}, "run_times": ["search of the defect's forms with the learned potential PET-MAD (281 atoms): 235 s on 16 vCPUs (AMD EPYC).", "relaxation with r²SCAN, 3 runs (281 atoms): 135 to 1,385 s each on 16 vCPUs (AMD EPYC, AMD EPYC 9755, Intel Xeon 6975P-C).", "single point with r²SCAN, 3 runs (281 atoms): 427 to 2,190 s each on 32 vCPUs (AMD EPYC, AMD EPYC 9755).", "relaxations with a learned potential, and not DFT (281 atoms): 14 s on one shared H100.", "single point with r²SCAN (281 atoms): 23 s on one H100.", "relaxation with r²SCAN (281 atoms): 36 s on one H100.", "single point with HSE06 (281 atoms): 192 s on one H200.", "single point with HSE06 (281 atoms): 249 s on one H100.", "single point with LAK (281 atoms): 858 s on 32 vCPUs (AMD EPYC).", "single point with LAK (281 atoms): 71 s on one H100.", "single point with PBEsol (281 atoms): 390 s on 32 vCPUs (AMD EPYC).", "single point with PBEsol (281 atoms): 44 s on one H100."]}